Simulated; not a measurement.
{"formula": "BaAl2Te4", "space_group": "Cccm", "property": "effective masses", "method": {"name": "r²SCAN+rVV10 without spin–orbit coupling or phonons, as the bare bands' conductivity masses, averaged over each edge's carriers at 300 K", "program": "The DFT code and BoltzTraP2 26.3.1", "known_error": "In our tests against HSE06 with spin–orbit coupling, r²SCAN's mean masses were 8% off for the electrons of 12 semiconductors and 13% off for the holes of nine, which were mostly too light."}, "notes": ["A carrier's mass is the harmonic mean over directions.", "The distance to the next band is the least at one k-point, among the states within 0.1 eV of the edge.", "Spin–orbit coupling on its heavy atoms can change the masses markedly.", "Spin–orbit coupling splits a degenerate valence top, and can make the holes' density-of-states mass lighter.", "Coordinates of k are in the reciprocal axes of the conventional cell.", "The remaining notes are on the crystal's structure and ground state.", "The gap in r²SCAN+rVV10 is typically 20 to 30% too narrow, by our tests.", "With spin–orbit coupling a gap in r²SCAN+rVV10 is usually too narrow, so it needn't be nearer the real one than the gap without."], "caution": "Some of these results are doubtful; see the notes after them.", "structure": {"cell": {"a": 6.72, "b": 12.098, "c": 12.134}, "sites": [["Ba", "4a", 0, 0, 0.25], ["Al", "8l", 0.0006, 0.255, 0], ["Te", "8k", 0.25, 0.25, 0.1672], ["Te", "8l", 0.2432, 0.9173, 0]], "relaxed_in": "r²SCAN+rVV10", "starting_structure": "a calculated one from the Alexandria database"}, "values": {"electron_mass_mₑ": 0.34, "electron_masses_by_direction_mₑ": {"along a": 0.31, "along c": 0.34, "along b": 0.36}, "electron_density_of_states_mass_mₑ": 0.33, "effective_density_of_conduction_states_at_300_K_per_cm3": 4.8e+18, "conduction_bottom_at": "zone-boundary point k = (0, 1, 0)", "distance_to_the_next_conduction_band_eV": 1.01, "hole_mass_mₑ": 0.84, "hole_masses_by_direction_mₑ": {"along b": 0.69, "along a": 0.85, "along c": 1.1}, "hole_density_of_states_mass_mₑ": 2.4, "effective_density_of_valence_states_at_300_K_per_cm3": 9.5e+19, "valence_top_at": "zone-boundary point k = (0, 0, 0.5)", "distance_to_the_next_valence_band_eV": 0.0}, "ground_state": {"method": "r²SCAN+rVV10", "program": "dft", "energy_above_hull_meV_per_atom": 0, "magnetic_order": "none"}, "notes_on_the_results": {"notes": ["Two bands meet at the valence top, to within 5 meV.", "HSE06 puts the valence top at Γ, so the holes' masses may differ from these.", "With spin–orbit coupling the valence top is at Γ, so the holes' masses may differ from these."]}, "run_times": {"this_property": ["r²SCAN+rVV10 single point with band energies, 6 runs (14 atoms, 24 k-points): from 9 s (bands at 26 k-points) to 29 s (bands at 320 k-points) on 16 vCPUs, summing to 2.2 min.", "r²SCAN+rVV10 single point with band energies (14 atoms, 24 k-points, bands at 1 k-point): 11 s on 4 vCPUs (AMD EPYC).", "BoltzTraP2, band interpolation and Boltzmann transport (14 atoms, 6 bands, 625 irreducible k-points): 17 s on 4 vCPUs (AMD EPYC).", "Together these used 37 vCPU-minutes."]}}